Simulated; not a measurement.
{"subject": "Diffusion of one B adatom on bare β-Mo₂N(001)", "series": ["Adatoms on bare β-Mo₂N(001), in which the adatom changes", "B adatoms on bare faces of compounds and semiconductors, in which the substrate changes"], "substrate": "The cell has Mo₆₄N₃₂ and one adatom, in 12.01 × 12.01 Å at 90°, and is 21.9 Å high. The slab was cut from the bulk crystal, with 4 atomic layers. The lowest 2 are held at the bulk's places. The best arrangements from annealing with the learned potential PET-MAD-S were at most 0.01 eV lower in DFT. Its lattice constants are r²SCAN+rVV10's. In r²SCAN+rVV10 this slab is slightly lower with weak magnetic moments, which may be an artefact of the functional. The clean slab was relaxed in each semilocal method, also from one random shake, which found nothing lower by over 0.02 eV.", "method": {"rev-vdW-DF2": "Plane-wave PAW in the DFT code, with a cutoff of 510 eV (the middle of a smooth one), 3 × 3 k-points centred on Γ, Gaussian smearing of 0.15 eV extrapolated to zero, and a dipole correction. Sites and saddles were run without spin, unless a test of each found a lower magnetic state. Each site and saddle is converged to 0.03 eV/Å on DFT's own forces, and each saddle's DFT curvature along its path is negative or nearly zero, unless a doubt says otherwise. Forces had an SCF tolerance of 1e-6 eV an atom, which is looser than the default. Each energy had the default, and the program's search for lower electronic states. In a magnetic slab that search keeps the order of the slab's moments.", "r²SCAN+rVV10": "Converged in the same way in the same cell, with a cutoff of 510 eV. Its points began at rev-vdW-DF2's, and it had no search of its own for other sites or paths.", "RPBE": "Converged in the same way in the same cell, with a cutoff of 510 eV. Its points began at rev-vdW-DF2's, and it had no search of its own for other sites or paths.", "search": "The learned potential PET-MAD-S v1.6.0 and then PET-OMAD-S v1.0.0, corrected to this case's 20 rev-vdW-DF2 points, proposed the structures. From 9 unlike places it found 3 sites and traced 4 paths between sites. Exchange with the surface's atoms isn't covered. Every energy here is DFT's, but which sites a saddle joins, and the stability of each point in other directions, rest on that corrected potential.", "left_out": "The energies have no zero-point or thermal part, and no spin–orbit coupling. The cell is neutral, and the surface has no defects but those named."}, "known_errors": ["Against 87 measured barriers on flat faces, mostly of metals, r²SCAN+rVV10's median error is 26% (0.08 eV), more often too high than too low, which misses our mark of 20%. Between cases that share an adatom or a substrate and differ by over 0.1 eV, it has the right order in 169 of 186 pairs, with a mean error of 47% of the mean difference. The measurements have errors too, and those of different laboratories sometimes differ severalfold. Only 9 of them aren't on metals (Ge(001), Si(001), TiO2(110), graphene), and there the median error is 31% (0.09 eV), or 26% in PBEsol.", "Against 26 measured adsorption energies of metal atoms, nearly all on metals, r²SCAN+rVV10's median error is 26% (0.53 eV; always guessing the measured median gives 15%), and it binds too strongly in 21. That misses our mark of 10%.", "A harder search from other starts, begun on another potential, was made for 19 random cases of this sort (4 slower ones, on the less symmetric faces above all, had not ended, and may do worse). It changed 1 of 18 barriers by over 0.03 eV (+0.12 eV), and 3 more had a value in only one of the searches. Rearranged structures are only met by chance, and it met one over 0.1 eV below the usual search's lowest in 4 of those cases. In one its lowest site was 0.1 eV (3%) lower.", "Thicker or wider slabs of this sort weren't tried with an adatom."], "meanings": "An adsorption energy is from the clean slab and the free atom, and is negative where the atom binds. A barrier for hopping is the highest saddle on the lowest route that was found from the adatom's lowest site to a copy of it, less that site's energy. A structure counts as rearranged, and not as a site, if an atom of the slab has left its place, or if the adatom lies over 2 Å below where it would touch the slab from above (by covalent radii).", "doubts": ["Some of these results are doubtful; see the notes after them."], "energies_eV": {"barrier for hopping, in the easiest direction": {"rev-vdW-DF2": 2.504, "r²SCAN+rVV10": 2.566, "RPBE": 2.477}, "adsorption energy": {"rev-vdW-DF2": -6.912, "r²SCAN+rVV10": -7.118, "RPBE": -6.478}}, "agreement_between_methods": ["The barrier for hopping spans 0.089 eV among these 3 methods, or 4% of their mean size.", "The adsorption energy spans 0.640 eV among these 3 methods, or 9% of their mean size.", "They agree on the sign of each energy that more than one of them gives."], "rates_per_second": {"about": "At 25, 100, 250 and 400 °C, for crossing one copy of that saddle from the site that its barrier counts from, by transition-state theory with no tunnelling or recrossing. Every method takes rev-vdW-DF2's prefactors, which treat the adatom alone, on a held slab, as a quantum harmonic oscillator. The prefactors haven't been checked against measurements, and an error of 0.1 eV in a barrier changes a rate 49-fold at 25 °C and 5.6-fold at 400 °C.", "hopping, in the easiest direction": {"prefactor": "2.2e13, 2.0e13, 1.8e13, 1.7e13 (from vibrations of 12.2, 17.2 and 18.9 THz at the site, and 15.4 and 16.1 THz across the saddle)", "rev-vdW-DF2": "1.0e-29, 3.0e-21, 1.3e-11, 3.1e-6", "r²SCAN+rVV10": "9.2e-31, 4.3e-22, 3.4e-12, 1.0e-6", "RPBE": "2.9e-29, 6.9e-21, 2.4e-11, 4.9e-6", "fastest_over_slowest": "32, 16, 7.2, 4.6"}}, "routes_in_rev-vdW-DF2": {"barrier for hopping, in the easiest direction": "Routes of this height span the whole plane. On the corrected potential one of them has 3 moves, of 2.4, 1.0 and 2.4 Å, and advances by (3.0, 3.0) Å."}, "sites_and_saddles_in_rev-vdW-DF2": {"lowest site": {"nearest_neighbours_A": "2 Mo at 2.14, 2 Mo at 2.19, 1 Mo at 2.41", "height_over_the_clean_slab's_outermost_atom_A": 0.31, "most_displaced_atom_of_the_slab": "Mo, by 0.10 Å", "adatom's_Bader_charge_e": -0.78, "adatom's_Hirshfeld_moment_muB": 0.0, "change_in_the_work_function_eV": 0.09, "atoms_around_the_adatom_A": "B 0.00 0.00 0.00; Mo 1.46 -1.46 -0.56; Mo -1.46 1.46 -0.56; Mo -1.49 -1.49 -0.59; Mo 1.49 1.49 -0.59; Mo 0.00 0.00 -2.41; N 0.00 -3.08 -0.34; N -3.08 0.00 -0.34; N 3.08 0.00 -0.34; N 0.00 3.08 -0.34; N 1.50 -1.50 -2.58; N -1.50 1.51 -2.58; Mo -2.99 0.00 -2.48; Mo 0.00 -2.99 -2.48; Mo 2.99 0.00 -2.48; Mo 0.00 2.99 -2.48"}, "saddle of the hop": {"energy_over_the_lowest_site_eV": 2.504, "nearest_neighbours_A": "1 Mo at 2.08, 1 N at 2.08, 1 Mo at 2.11", "height_over_the_clean_slab's_outermost_atom_A": 1.17, "most_displaced_atom_of_the_slab": "N, by 0.13 Å", "adatom's_Bader_charge_e": -0.29, "adatom's_Hirshfeld_moment_muB": 0.0, "change_in_the_work_function_eV": 0.24, "adatom's_rough_share_of_the_motion_along_the_path": 0.91, "atoms_around_the_adatom_A": "B 0.00 0.00 0.00; Mo 0.04 1.44 -1.49; N 1.65 -0.05 -1.27; Mo 0.00 -1.59 -1.40; N -1.44 2.99 -1.21; Mo -1.43 -0.06 -3.24; Mo -2.92 1.46 -1.47; N -1.44 -3.09 -1.16; Mo -2.93 -1.55 -1.55; Mo 1.56 -0.04 -3.38; Mo 3.12 1.51 -1.46; Mo 3.09 -1.55 -1.53; N 0.08 -1.55 -3.48"}, "other site 1": {"energy_over_the_lowest_site_eV": 2.077, "nearest_neighbours_A": "1 N at 1.48, 1 Mo at 2.14, 1 Mo at 2.22", "height_over_the_clean_slab's_outermost_atom_A": 1.04, "most_displaced_atom_of_the_slab": "N, by 0.19 Å", "adatom's_Bader_charge_e": 0.27, "adatom's_Hirshfeld_moment_muB": 0.0, "change_in_the_work_function_eV": 0.23, "atoms_around_the_adatom_A": "B 0.00 0.00 0.00; N 0.90 -0.09 -1.16; Mo -0.78 1.46 -1.35; Mo -0.82 -1.62 -1.28; Mo 2.35 1.53 -1.32; Mo 2.32 -1.61 -1.42; Mo 0.75 -0.02 -3.27; N -0.73 -1.55 -3.32; Mo -2.25 -0.08 -3.11; N -2.25 2.97 -1.07; N -2.26 -3.09 -1.01"}}, "clean_surface": {"work_function_eV": {"rev-vdW-DF2": 4.14, "r²SCAN+rVV10": 3.77, "RPBE": 3.64}, "top_layer's_d_band_centre_from_the_Fermi_level_eV": {"rev-vdW-DF2": {"Mo": -0.27}}, "largest_Hirshfeld_moment_of_an_atom_muB": {"rev-vdW-DF2": 0.0, "r²SCAN+rVV10": 0.51, "RPBE": 0.0}}, "free_atom": {"moment_muB": {"rev-vdW-DF2": 1.0, "r²SCAN+rVV10": 1.0, "RPBE": 1.0}}, "notes_on_the_results": {"doubts": ["The clean slab is magnetic in r²SCAN+rVV10 (up to 0.51 μB on an atom), but not in rev-vdW-DF2 and RPBE. That magnetism may be an error of the functional, which its values then carry."]}, "run_times": ["r²SCAN+rVV10 relaxation of a clean slab (96 atoms): 3,805 s on 16 vCPUs (AMD EPYC).", "rev-vdW-DF2 relaxation of a clean slab, 2 runs (96 atoms): 217 to 707 s each on 16 vCPUs (AMD EPYC).", "search for sites and paths on the learned potential PET-MAD-S v1.6.0 (97 atoms): 340 s on 8 vCPUs (Intel Xeon).", "rev-vdW-DF2 single points that steer the search in the DFT code, 3 runs (97 atoms): 206 to 534 s each on 16 vCPUs (AMD EPYC 9755, Intel Xeon, Intel Xeon 6975P-C).", "search for sites and paths on the learned potential PET-OMAD-S v1.0.0, corrected to the DFT points so far, 2 runs (97 atoms): 186 to 302 s each on 8 vCPUs (AMD EPYC, Intel Xeon).", "rev-vdW-DF2 points that settle a minimum, and its search for lower states, in the DFT code, 2 runs (97 atoms): 1,020 to 2,118 s each on 16 vCPUs (Intel Xeon).", "rev-vdW-DF2 points that settle a saddle, and its search for lower states, in the DFT code (97 atoms): 1,570 s on 16 vCPUs (Intel Xeon).", "rev-vdW-DF2 single point of a clean slab, with the search for lower states, in the DFT code (96 atoms): 525 s on 16 vCPUs (AMD EPYC).", "rev-vdW-DF2 states of a free atom in the DFT code (1 atoms): 154 s on 8 vCPUs (AMD EPYC 9755).", "rev-vdW-DF2 single points for the adatom's vibrations in the DFT code, 2 runs (97 atoms): 680 to 889 s each on 16 vCPUs (AMD EPYC 9755, Intel Xeon).", "r²SCAN+rVV10 single point of a clean slab, with the search for lower states, in the DFT code (96 atoms): 1,159 s on 16 vCPUs (AMD EPYC).", "r²SCAN+rVV10 states of a free atom in the DFT code (1 atoms): 610 s on 8 vCPUs (Intel Xeon).", "r²SCAN+rVV10 points that settle a minimum, and its search for lower states, in the DFT code (97 atoms): 823 s on 32 vCPUs (AMD EPYC).", "r²SCAN+rVV10 points that settle a saddle, and its search for lower states, in the DFT code (97 atoms): 955 s on 32 vCPUs (AMD EPYC).", "RPBE relaxation of a clean slab, 2 runs (96 atoms): 234 to 774 s each on 16 vCPUs (AMD EPYC).", "RPBE single point of a clean slab, with the search for lower states, in the DFT code (96 atoms): 645 s on 16 vCPUs (AMD EPYC).", "RPBE states of a free atom in the DFT code (1 atoms): 128 s on 8 vCPUs (AMD EPYC 9755).", "RPBE points that settle a minimum, and its search for lower states, in the DFT code (97 atoms): 521 s on 16 vCPUs (AMD EPYC).", "RPBE points that settle a saddle, and its search for lower states, in the DFT code (97 atoms): 1,822 s on 16 vCPUs (Intel Xeon)."]}